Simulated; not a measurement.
{"formula": "CaHI", "space_group": "P4/nmm", "property": "lattice thermal conductivity", "of": {"temperature_K": 600}, "method": {"name": "the phonons' Boltzmann equation with three-phonon, four-phonon and isotope scattering, and wave-like tunnelling between branches, on forces from r²SCAN+rVV10", "program": "The DFT code, phono3py 4.13 and FourPhonon 1.3, with our own scripts for the force constants", "known_error": "In our test of r²SCAN+rVV10 near 300 K on 14 crystals of layers or chains, and none of molecules, it was typically a factor of 1.4 from the measured value, and mostly too high. None of those was a metal or a magnet, or held hydrogen."}, "notes": ["The conductivity is a mean over directions, for the perfect lattice as it is at 0 K, whether or not that survives to this temperature.", "The force constants were fitted to the forces in 108 randomly displaced supercells, with Born charges found by perturbation theory with r²SCAN.", "Across weak bonds the value is the least sure: in three layered crystals, other random supercells moved it by 11 to 24%, and the ratio of the best direction to the worst by up to 37%.", "The strongest bonds set the cubic forces' share, which says little of a loosely held atom.", "The carriers' medians are weighted by the heat that each mode carries, and that of the free path needn't be the product of the other two. These medians follow whichever modes still carry the heat, so more scattering can raise them.", "The carriers' speed along a direction is only its part that way, and the figures that name no direction are of the mean.", "Branches are counted from the lowest at each wavevector.", "The phonons' mesh has 2,023 wavevectors, and a listed mode's share of the heat is that of all its equivalent wavevectors together. The modes nearest Γ also stand for the longer waves that the mesh misses, so their shares, and those of the lowest frequencies, depend on the mesh.", "Tunnelling between branches is in the conductivity, and is left out of the shares of the heat and of the medians.", "Hydrogen's zero-point motion is large, and its effect on the force constants is left out. In our test, r²SCAN gave LiH 1.5 times its measured conductivity, and NaH 3 times a pressed pellet's.", "Wavevectors q are in the reciprocal axes of the conventional cell.", "The values leave out spin–orbit coupling.", "The remaining notes are on the crystal's structure and ground state.", "The gap in r²SCAN+rVV10 is typically 20 to 30% too narrow, by our tests.", "With spin–orbit coupling a gap in r²SCAN+rVV10 is usually too narrow, so it needn't be nearer the real one than the gap without."], "caution": "Some of these results are doubtful; see the notes after them.", "structure": {"origin_choice": 2, "cell": {"a": 4.002, "c": 8.773}, "sites": [["Ca", "2c", 0.25, 0.25, 0.1382], ["H", "2a", 0.75, 0.25, 0], ["I", "2c", 0.25, 0.25, 0.6826]], "relaxed_in": "r²SCAN+rVV10", "starting_structure": "a measured one from the Crystallography Open Database"}, "values": {"conductivity_W_per_m_K": 1.7, "conductivity_by_axis_W_per_m_K": {"a": 2.3, "b": 2.3, "c": 0.42}, "isotopically_pure_conductivity_W_per_m_K": 1.7, "conductivity_in_100_nm_grains_W_per_m_K": 1.4, "conductivity_by_axis_within_one_100_nm_grain_W_per_m_K": {"a": 1.9, "b": 1.9, "c": 0.33}, "frequency_below_which_heat_is_carried_in_100_nm_grains_cm-1": {"50%": 47, "90%": 159}, "percent_of_heat_by_the_lowest_three_branches_in_100_nm_grains": 71, "lattice_thermal_diffusivity_mm2_per_s": 1.1, "isochoric_heat_capacity_MJ_per_m3_K": 1.57, "heat_carriers": {"median_free_path_nm": 17, "median_speed_km_per_s": 2.1, "median_lifetime_ps": 7.1, "percent_of_heat_capacity_that_carries_half_the_heat": 1.5}, "heat_carriers_along_the_best_direction": {"median_speed_km_per_s": 1.8, "median_lifetime_ps": 7.0, "percent_of_heat_capacity_that_carries_half_the_heat": 1.0}, "heat_carriers_along_the_worst_direction": {"median_speed_km_per_s": 1.0, "median_lifetime_ps": 12, "percent_of_heat_capacity_that_carries_half_the_heat": 0.23}, "frequency_below_which_heat_is_carried_cm-1": {"50%": 43, "90%": 122}, "percent_of_heat_by_frequency_cm-1": {"0 to 20": 9, "20 to 40": 34, "40 to 60": 28, "60 to 80": 13, "80 to 100": 6, "100 to 120": 0, "120 to 140": 1, "140 to 160": 1, "160 to 180": 2, "180 to 200": 2, "over 200": 4}, "percent_of_heat_by_branch": {"1": 21, "2": 25, "3": 30, "4": 3, "5": 7, "6": 3, "7 to 18": 10}, "modes_that_carry_the_most_heat": [{"branch": 3, "at": "q = (1/17, 0, 0)", "equivalent_wavevectors": 4, "frequency_cm-1": 22, "speed_km_per_s": 4.3, "lifetime_ps": 45, "percent_of_heat": 5.3}, {"branch": 2, "at": "q = (1/17, 0, 0)", "equivalent_wavevectors": 4, "frequency_cm-1": 12, "speed_km_per_s": 2.3, "lifetime_ps": 71, "percent_of_heat": 2.5}, {"branch": 3, "at": "q = (1/17, 0, 1/7)", "equivalent_wavevectors": 8, "frequency_cm-1": 25, "speed_km_per_s": 3.8, "lifetime_ps": 14, "percent_of_heat": 2.5}, {"branch": 3, "at": "q = (1/17, 1/17, 1/7)", "equivalent_wavevectors": 8, "frequency_cm-1": 30, "speed_km_per_s": 3.5, "lifetime_ps": 15, "percent_of_heat": 2.0}, {"branch": 3, "at": "q = (2/17, 1/17, 1/7)", "equivalent_wavevectors": 16, "frequency_cm-1": 45, "speed_km_per_s": 3.4, "lifetime_ps": 8.5, "percent_of_heat": 1.8}, {"branch": 2, "at": "q = (1/17, 1/17, 0)", "equivalent_wavevectors": 4, "frequency_cm-1": 20, "speed_km_per_s": 2.8, "lifetime_ps": 34, "percent_of_heat": 1.6}, {"branch": 2, "at": "q = (2/17, 1/17, 1/7)", "equivalent_wavevectors": 16, "frequency_cm-1": 30, "speed_km_per_s": 2.6, "lifetime_ps": 13, "percent_of_heat": 1.5}, {"branch": 3, "at": "q = (1/17, 1/17, 0)", "equivalent_wavevectors": 4, "frequency_cm-1": 28, "speed_km_per_s": 3.9, "lifetime_ps": 17, "percent_of_heat": 1.5}], "heat_capacity_weighted_anharmonic_linewidth_percent_of_frequency": 7.9, "cubic_forces_at_classical_thermal_displacements_percent_of_harmonic": 28, "four_phonon_percent_of_heat_carrying_phonons_scattering": 12, "tunnelling_percent_of_conductivity": 7}, "ground_state": {"method": "r²SCAN+rVV10", "program": "dft", "energy_above_hull_meV_per_atom": 0, "magnetic_order": "none"}, "notes_on_the_results": {"notes": ["The conductivity would be 15% higher without four-phonon scattering, and 6% lower in the relaxation-time approximation.", "Our own correction for the longest sound waves, which phono3py's mesh samples poorly, gives 8% of the conductivity.", "The grains' walls are taken to scatter every phonon. The conductivity in grains includes 0.12 W/(m K) of tunnelling, which was calculated again with the walls' scattering added to the modes' widths. The values by axis within one grain include tunnelling.", "Tunnelling isn't calculated again for the mean values without four-phonon scattering and with one isotope of each element, but is held at 0.11 W/(m K).", "By the fitted force constants, the lowest optical mode at Γ is 60 cm⁻¹, moving the atoms mostly perpendicular to c, with 96% of its kinetic energy on I; and the lowest mode of the waves that double the cell, at Z, is 22 cm⁻¹, moving the atoms mostly perpendicular to c, with 71% of its kinetic energy on I and 28% on Ca. Under 40 cm⁻¹ the fit can be off by tens of cm⁻¹, and can hide a weak instability. A mode can be low because its atoms are heavy, so these shares needn't show which atom is held most loosely.", "At 600 K its phonons are strongly damped. Heat then also shifts their frequencies, which is left out, and can change the value by a third or more.", "A separate calculation of its harmonic spectrum, by frozen waves, found no imaginary mode at its own wavevectors.", "The remaining notes are on the crystal's structure and ground state.", "Its volume ends 5% smaller than in the measured structure from which it began. The calculation leaves out thermal and zero-point expansion."]}, "run_times": {"this_property": ["Drawing of randomly displaced supercells: 1 s on 4 vCPUs (AMD EPYC).", "r²SCAN+rVV10 single point, 110 runs: from 8 s (18 atoms, 12 k-points) to 22 s (30 atoms, 2×2×2 k-mesh) on 4 vCPUs (AMD EPYC), summing to 26 min.", "r²SCAN+rVV10 single point, 2 runs (30 atoms, 10 k-points): 8 to 9 s each on 16 vCPUs (AMD EPYC).", "r²SCAN DFPT permittivity and Born charges with their ground state (6 atoms, 64 k-points, further k-points of its own for the field's response): 19 s on 4 vCPUs (AMD EPYC).", "phono3py and FourPhonon, phonon Boltzmann transport with three-phonon scattering and randomly sampled four-phonon processes, after a fit of force constants to given forces (6 atoms, 2,023 three-phonon q-points): 3.8 min on 16 vCPUs (AMD EPYC).", "Together these used 2.9 vCPU-hours."]}}